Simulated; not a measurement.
{"formula": "Bi3(TeO6)(BO3)", "space_group": "P6_3", "property": "shifts of the vibrations at Γ with pressure", "method": {"name": "harmonic modes at Γ, from force constants by perturbation theory in r²SCAN, in cells with 2% less and more volume, with the shape and atoms relaxed", "program": "The DFT code, with our own scripts for the modes and their slopes", "known_error": "In our tests on 14 insulators without moments, half of 62 measured slopes, all under 10 cm⁻¹ per GPa, were met within 0.4, and nine in ten within 1.1."}, "notes": ["A Grüneisen parameter is −d ln ν/d ln V, and a slope is that times the frequency over the bulk modulus, both at zero pressure and 0 K.", "In our tests, two codes' Grüneisen parameters differed by up to 0.15 for lines above 170 cm⁻¹, and mostly by up to 0.4 for those from 90 to 150, and none under 90 was compared. For a line near 90 cm⁻¹ that pressure softens fast, they were −5.9 and −4.4.", "Polar modes are taken at their transverse frequencies.", "The vibrations are calculated without spin–orbit coupling, which can shift them with such heavy atoms.", "The remaining notes are on the crystal's structure and ground state.", "With spin–orbit coupling a gap in r²SCAN is usually too narrow, so it needn't be nearer the real one than the gap without."], "values": {"highest_mode_slope_cm-1_per_GPa": 6.5, "highest_mode_gruneisen_parameter": 0.36, "least_gruneisen_parameter_of_modes_from_50_cm-1": null, "modes": [{"frequency_cm-1": 62, "symmetry": "B", "allowed_in": "neither Raman nor infrared", "gruneisen_parameter": 0.9, "slope_cm-1_per_GPa": 0.8, "kinetic_energy_and_motion": "Bi 88%"}, {"frequency_cm-1": 69, "symmetry": "E1", "allowed_in": "Raman and infrared", "gruneisen_parameter": 1.2, "slope_cm-1_per_GPa": 1.2, "kinetic_energy_and_motion": "Bi 89%"}, {"frequency_cm-1": 72, "symmetry": "E2", "allowed_in": "Raman", "gruneisen_parameter": 1.2, "slope_cm-1_per_GPa": 1.3, "kinetic_energy_and_motion": "Bi 85%"}, {"frequency_cm-1": 81, "symmetry": "A", "allowed_in": "Raman and infrared", "gruneisen_parameter": 0.6, "slope_cm-1_per_GPa": 0.7, "kinetic_energy_and_motion": "Bi 83%"}, {"frequency_cm-1": 85, "symmetry": "E2", "allowed_in": "Raman", "gruneisen_parameter": 1.4, "slope_cm-1_per_GPa": 1.7, "kinetic_energy_and_motion": "Bi 89%"}, {"frequency_cm-1": 87, "symmetry": "E1", "allowed_in": "Raman and infrared", "gruneisen_parameter": 1.2, "slope_cm-1_per_GPa": 1.5, "kinetic_energy_and_motion": "Bi 90%"}, {"frequency_cm-1": 89, "symmetry": "E2", "allowed_in": "Raman", "gruneisen_parameter": 2.3, "slope_cm-1_per_GPa": 2.9, "kinetic_energy_and_motion": "Bi 86%"}, {"frequency_cm-1": 90, "symmetry": "B", "allowed_in": "neither Raman nor infrared", "gruneisen_parameter": 0.3, "slope_cm-1_per_GPa": 0.4, "kinetic_energy_and_motion": "Te 46%, O 33%, Bi 21%; shifts TeO₆ groups"}, {"frequency_cm-1": 92, "symmetry": "A", "allowed_in": "Raman and infrared", "gruneisen_parameter": null, "slope_cm-1_per_GPa": null, "kinetic_energy_and_motion": "Te 37%, Bi 31%, O 29%; shifts TeO₆ groups"}, {"frequency_cm-1": 118, "symmetry": "B", "allowed_in": "neither Raman nor infrared", "gruneisen_parameter": 1.1, "slope_cm-1_per_GPa": 1.9, "kinetic_energy_and_motion": "Bi 87%"}, {"frequency_cm-1": 124, "symmetry": "A", "allowed_in": "Raman and infrared", "gruneisen_parameter": -0.1, "slope_cm-1_per_GPa": -0.1, "kinetic_energy_and_motion": "Bi 68%, O 28%"}, {"frequency_cm-1": 148, "symmetry": "B", "allowed_in": "neither Raman nor infrared", "gruneisen_parameter": 1.3, "slope_cm-1_per_GPa": 2.8, "kinetic_energy_and_motion": "Bi 83%"}, {"frequency_cm-1": 155, "symmetry": "E1", "allowed_in": "Raman and infrared", "gruneisen_parameter": -0.3, "slope_cm-1_per_GPa": -0.8, "kinetic_energy_and_motion": "O 76%, Bi 16%"}, {"frequency_cm-1": 158, "symmetry": "E2", "allowed_in": "Raman", "gruneisen_parameter": -0.1, "slope_cm-1_per_GPa": -0.2, "kinetic_energy_and_motion": "O 89%"}, {"frequency_cm-1": 164, "symmetry": "A", "allowed_in": "Raman and infrared", "gruneisen_parameter": 2.0, "slope_cm-1_per_GPa": 4.8, "kinetic_energy_and_motion": "O 47%, Bi 39%"}, {"frequency_cm-1": 178, "symmetry": "E1", "allowed_in": "Raman and infrared", "gruneisen_parameter": 0.18, "slope_cm-1_per_GPa": 0.5, "kinetic_energy_and_motion": "O 57%, Bi 23%, Te 17%"}, {"frequency_cm-1": 185, "symmetry": "E2", "allowed_in": "Raman", "gruneisen_parameter": 0.28, "slope_cm-1_per_GPa": 0.7, "kinetic_energy_and_motion": "O 61%, Bi 17%, Te 16%"}, {"frequency_cm-1": 199, "symmetry": "A", "allowed_in": "Raman and infrared", "gruneisen_parameter": 1.01, "slope_cm-1_per_GPa": 2.9, "kinetic_energy_and_motion": "O 99%; turns TeO₆ groups"}, {"frequency_cm-1": 205, "symmetry": "E1", "allowed_in": "Raman and infrared", "gruneisen_parameter": 0.45, "slope_cm-1_per_GPa": 1.3, "kinetic_energy_and_motion": "O 89%"}, {"frequency_cm-1": 213, "symmetry": "B", "allowed_in": "neither Raman nor infrared", "gruneisen_parameter": 0.92, "slope_cm-1_per_GPa": 2.8, "kinetic_energy_and_motion": "O 87%; shifts BO₃ groups"}, {"frequency_cm-1": 214, "symmetry": "E2", "allowed_in": "Raman", "gruneisen_parameter": 0.15, "slope_cm-1_per_GPa": 0.5, "kinetic_energy_and_motion": "O 63%, Te 21%"}, {"frequency_cm-1": 234, "symmetry": "B", "allowed_in": "neither Raman nor infrared", "gruneisen_parameter": 0.76, "slope_cm-1_per_GPa": 2.5, "kinetic_energy_and_motion": "O 78%; turns TeO₆ groups"}, {"frequency_cm-1": 248, "symmetry": "A", "allowed_in": "Raman and infrared", "gruneisen_parameter": -0.06, "slope_cm-1_per_GPa": -0.2, "kinetic_energy_and_motion": "O 96%; bends TeO₆ groups"}, {"frequency_cm-1": 249, "symmetry": "E1", "allowed_in": "Raman and infrared", "gruneisen_parameter": 0.43, "slope_cm-1_per_GPa": 1.5, "kinetic_energy_and_motion": "O 78%; stretches Bi–O"}, {"frequency_cm-1": 275, "symmetry": "E2", "allowed_in": "Raman", "gruneisen_parameter": 0.26, "slope_cm-1_per_GPa": 1.0, "kinetic_energy_and_motion": "O 95%; turns BO₃ groups"}, {"frequency_cm-1": 276, "symmetry": "B", "allowed_in": "neither Raman nor infrared", "gruneisen_parameter": 0.3, "slope_cm-1_per_GPa": 1.2, "kinetic_energy_and_motion": "O 96%; bends TeO₆ groups"}, {"frequency_cm-1": 280, "symmetry": "A", "allowed_in": "Raman and infrared", "gruneisen_parameter": -0.38, "slope_cm-1_per_GPa": -1.5, "kinetic_energy_and_motion": "O 79%; stretches Bi–O"}, {"frequency_cm-1": 290, "symmetry": "B", "allowed_in": "neither Raman nor infrared", "gruneisen_parameter": 0.08, "slope_cm-1_per_GPa": 0.3, "kinetic_energy_and_motion": "O 85%; turns BO₃ groups"}, {"frequency_cm-1": 306, "symmetry": "E1", "allowed_in": "Raman and infrared", "gruneisen_parameter": 0.02, "slope_cm-1_per_GPa": 0.1, "kinetic_energy_and_motion": "O 85%; bends TeO₆ groups"}, {"frequency_cm-1": 319, "symmetry": "E2", "allowed_in": "Raman", "gruneisen_parameter": 0.31, "slope_cm-1_per_GPa": 1.4, "kinetic_energy_and_motion": "O 83%; bends TeO₆ groups"}, {"frequency_cm-1": 398, "symmetry": "E1", "allowed_in": "Raman and infrared", "gruneisen_parameter": 0.35, "slope_cm-1_per_GPa": 2.0, "kinetic_energy_and_motion": "O 83%; bends TeO₆ groups"}, {"frequency_cm-1": 406, "symmetry": "E2", "allowed_in": "Raman", "gruneisen_parameter": 0.2, "slope_cm-1_per_GPa": 1.2, "kinetic_energy_and_motion": "O 92%; bends TeO₆ groups"}, {"frequency_cm-1": 428, "symmetry": "A", "allowed_in": "Raman and infrared", "gruneisen_parameter": -0.05, "slope_cm-1_per_GPa": -0.3, "kinetic_energy_and_motion": "O 80%, Te 18%; bends TeO₆ groups"}, {"frequency_cm-1": 457, "symmetry": "B", "allowed_in": "neither Raman nor infrared", "gruneisen_parameter": -0.21, "slope_cm-1_per_GPa": -1.4, "kinetic_energy_and_motion": "O 83%; bends TeO₆ groups"}, {"frequency_cm-1": 485, "symmetry": "A", "allowed_in": "Raman and infrared", "gruneisen_parameter": 0.05, "slope_cm-1_per_GPa": 0.4, "kinetic_energy_and_motion": "O 99%; bends TeO₆ groups"}, {"frequency_cm-1": 492, "symmetry": "E1", "allowed_in": "Raman and infrared", "gruneisen_parameter": 0.21, "slope_cm-1_per_GPa": 1.5, "kinetic_energy_and_motion": "O 92%; bends TeO₆ groups"}, {"frequency_cm-1": 497, "symmetry": "E2", "allowed_in": "Raman", "gruneisen_parameter": 0.43, "slope_cm-1_per_GPa": 3.0, "kinetic_energy_and_motion": "O 94%; bends TeO₆ groups"}, {"frequency_cm-1": 537, "symmetry": "E2", "allowed_in": "Raman", "gruneisen_parameter": 0.42, "slope_cm-1_per_GPa": 3.2, "kinetic_energy_and_motion": "O 96%; stretches Te–O antisymmetrically"}, {"frequency_cm-1": 548, "symmetry": "B", "allowed_in": "neither Raman nor infrared", "gruneisen_parameter": 0.23, "slope_cm-1_per_GPa": 1.8, "kinetic_energy_and_motion": "O 97%; bends TeO₆ groups"}, {"frequency_cm-1": 559, "symmetry": "E1", "allowed_in": "Raman and infrared", "gruneisen_parameter": 0.44, "slope_cm-1_per_GPa": 3.5, "kinetic_energy_and_motion": "O 99%; stretches Te–O antisymmetrically"}, {"frequency_cm-1": 578, "symmetry": "B", "allowed_in": "neither Raman nor infrared", "gruneisen_parameter": 0.71, "slope_cm-1_per_GPa": 5.9, "kinetic_energy_and_motion": "O 89%; stretches Te–O antisymmetrically"}, {"frequency_cm-1": 588, "symmetry": "A", "allowed_in": "Raman and infrared", "gruneisen_parameter": 0.58, "slope_cm-1_per_GPa": 4.9, "kinetic_energy_and_motion": "O 91%; stretches Te–O antisymmetrically"}, {"frequency_cm-1": 596, "symmetry": "E2", "allowed_in": "Raman", "gruneisen_parameter": 0.27, "slope_cm-1_per_GPa": 2.3, "kinetic_energy_and_motion": "O 95%; bends BO₃ groups"}, {"frequency_cm-1": 602, "symmetry": "E1", "allowed_in": "Raman and infrared", "gruneisen_parameter": 0.22, "slope_cm-1_per_GPa": 1.9, "kinetic_energy_and_motion": "O 93%; bends BO₃ groups"}, {"frequency_cm-1": 644, "symmetry": "E2", "allowed_in": "Raman", "gruneisen_parameter": 0.5, "slope_cm-1_per_GPa": 4.6, "kinetic_energy_and_motion": "O 90%; stretches Te–O antisymmetrically"}, {"frequency_cm-1": 646, "symmetry": "E1", "allowed_in": "Raman and infrared", "gruneisen_parameter": 0.68, "slope_cm-1_per_GPa": 6.3, "kinetic_energy_and_motion": "O 93%; stretches Te–O antisymmetrically"}, {"frequency_cm-1": 686, "symmetry": "B", "allowed_in": "neither Raman nor infrared", "gruneisen_parameter": 0.64, "slope_cm-1_per_GPa": 6.2, "kinetic_energy_and_motion": "O 99%; stretches Te–O symmetrically"}, {"frequency_cm-1": 690, "symmetry": "A", "allowed_in": "Raman and infrared", "gruneisen_parameter": 0.49, "slope_cm-1_per_GPa": 4.8, "kinetic_energy_and_motion": "O 77%, B 23%; stretches Te–O symmetrically"}, {"frequency_cm-1": 693, "symmetry": "A", "allowed_in": "Raman and infrared", "gruneisen_parameter": 0.18, "slope_cm-1_per_GPa": 1.8, "kinetic_energy_and_motion": "B 56%, O 44%; bends BO₃ groups"}, {"frequency_cm-1": 760, "symmetry": "B", "allowed_in": "neither Raman nor infrared", "gruneisen_parameter": 0.05, "slope_cm-1_per_GPa": 0.5, "kinetic_energy_and_motion": "B 79%, O 21%; bends BO₃ groups"}, {"frequency_cm-1": 922, "symmetry": "B", "allowed_in": "neither Raman nor infrared", "gruneisen_parameter": 0.28, "slope_cm-1_per_GPa": 3.7, "kinetic_energy_and_motion": "O 100%; stretches B–O symmetrically"}, {"frequency_cm-1": 933, "symmetry": "A", "allowed_in": "Raman and infrared", "gruneisen_parameter": 0.26, "slope_cm-1_per_GPa": 3.5, "kinetic_energy_and_motion": "O 100%; stretches B–O symmetrically"}, {"frequency_cm-1": 1248, "symmetry": "E2", "allowed_in": "Raman", "gruneisen_parameter": 0.35, "slope_cm-1_per_GPa": 6.2, "kinetic_energy_and_motion": "B 74%, O 26%; stretches B–O antisymmetrically"}, {"frequency_cm-1": 1280, "symmetry": "E1", "allowed_in": "Raman and infrared", "gruneisen_parameter": 0.36, "slope_cm-1_per_GPa": 6.5, "kinetic_energy_and_motion": "B 75%, O 25%; stretches B–O antisymmetrically"}], "bulk_modulus_GPa": 70, "percent_change_of_axes_for_1_percent_of_volume": {"a": 0.3, "c": 0.4}}, "structure": {"cell": {"a": 8.798, "c": 5.87}, "sites": [["Bi", "6c", 0.0491, 0.3466, 0], ["B", "2a", 0, 0, 0.1851], ["Te", "2b", "1/3", "2/3", 0.5275], ["O", "6c", 0.079, 0.1799, 0.6798], ["O", "6c", 0.1249, 0.5842, 0.7161], ["O", "6c", 0.2141, 0.7538, 0.3395]], "relaxed_in": "r²SCAN", "starting_structure": "a measured one from the Crystallography Open Database"}, "ground_state": {"method": "r²SCAN", "program": "dft", "energy_above_hull_meV_per_atom": 0, "magnetic_order": "none"}, "notes_on_the_results": {"notes": ["The line at 92 cm⁻¹ moves too unevenly on the two sides to have a single slope. Squeezing and stretching give Grüneisen parameters of 3.54 and 1.34. Any other figure for such a line is the mean of the two sides', and counts as no value.", "A separate calculation of its harmonic spectrum, by frozen waves, found no imaginary mode at its own wavevectors.", "The remaining notes are on the crystal's structure and ground state.", "Without spin–orbit coupling, a wide gap in r²SCAN of an oxide of Bi is typically within about 10% of the measured edge of absorption."]}, "run_times": {"this_property": ["r²SCAN relaxation in a fixed cell, 5 runs (28 atoms, 175 k-points): from 35 s (4 steps) to 75 s (7 steps) on 16 vCPUs (AMD EPYC), summing to 4.5 min.", "r²SCAN DFPT Γ-point phonons with their ground state, 3 runs (28 atoms, 36 k-points): 70 s to 2.6 min each on 16 vCPUs, summing to 5.7 min.", "Together these used 2.7 vCPU-hours."]}}